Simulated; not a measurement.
{"formula": "BiSCl", "space_group": "Pnma", "property": "electric field gradients and quadrupole couplings", "method": {"name": "r²SCAN+rVV10", "program": "dft", "known_error": "In our tests on 74 crystals, 83 quadrupole couplings of various elements lay typically 10% from the measured ones, and within 25% four times in five, though small ones can be far off."}, "notes": ["The gradients are for atoms at rest. Vzz is the tensor's principal value of largest size. A coupling is the size of eQVzz/h, for the isotope's tabulated quadrupole moment Q (Stone, IAEA, INDC(NDS)-0833, 2021, and for Bi arXiv:2503.19488). The gradients are calculated with harder PAW data than usual, which can change the gradients at elements other than Bi by about a tenth.", "Spin–orbit coupling is left out, which can move the gradients at and beside Bi. In our tests it moved some heavy elements' by next to nothing, and Bi's in Bi₂Se₃ by over half.", "The remaining notes are on the crystal's structure and ground state.", "A crystal with this formula and space group has been made, but this one began from another, predicted structure, and needn't have the same arrangement of atoms.", "Without spin–orbit coupling, the gap in r²SCAN+rVV10 of a compound of Pb, Bi or Po can be far wider than the real one, as it is in PbTe and Bi₂Te₃.", "With spin–orbit coupling a gap in r²SCAN+rVV10 is usually too narrow, so it needn't be nearer the real one than the gap without."], "caution": "Some of these results are doubtful; see the notes after them.", "structure": {"cell": {"a": 10.627, "b": 4.066, "c": 7.447}, "sites": [["Bi", "4c", 0.1464, 0.25, 0.1012], ["S", "4c", 0.3962, 0.25, 0.3662], ["Cl", "4c", 0.3823, 0.25, 0.8767]], "relaxed_in": "r²SCAN+rVV10", "starting_structure": "a calculated one from the Open Quantum Materials Database"}, "values": {"sites": {"Bi": {"Vzz_1e21_V_per_m2": -21.0, "asymmetry": 0.97, "Vzz_axis": "at 31° to its shortest bond (to S)", "isotope": "209Bi", "quadrupole_coupling_size_MHz": 214, "highest_NQR_line_MHz": 32.9}, "S": {"Vzz_1e21_V_per_m2": -3.35, "asymmetry": 0.33, "isotope": "33S", "quadrupole_coupling_size_MHz": 5.61, "highest_NQR_line_MHz": 2.86}, "Cl": {"Vzz_1e21_V_per_m2": -4.68, "asymmetry": 0.68, "isotope": "35Cl", "quadrupole_coupling_size_MHz": 9.24, "highest_NQR_line_MHz": 4.96}}}, "ground_state": {"method": "r²SCAN+rVV10", "program": "dft", "energy_above_hull_meV_per_atom": 8, "magnetic_order": "none"}, "notes_on_the_results": {"notes": ["By Löwdin's projections, Bi's p orbital along the axis of Vzz holds 0.73 electrons, and the two across it 0.66 each on average. These counts move charge from anions to cations, so they compare only between sites with like neighbours, and to about 0.03 electron. In our tests an imbalance of under 0.2 electron followed the gradient poorly.", "Where the asymmetry is near 1, Vzz's sign and axis say little.", "The remaining notes are on the crystal's structure and ground state.", "The crystal's relaxation moved far from the starting structure.", "The crystal lies 8 meV per atom above another structure of this formula, a measured one (COD 8103601) in space group Pnma too but with its atoms arranged differently."]}, "run_times": {"this_property": ["r²SCAN+rVV10 single point with electric field gradients (12 atoms, 120 k-points, 800 eV cutoff): 66 s on 4 vCPUs (Intel Xeon).", "r²SCAN+rVV10 single point (12 atoms, 120 k-points): 34 s on 4 vCPUs (Intel Xeon).", "Together these used 6.7 vCPU-minutes."]}}